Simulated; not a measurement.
{"formula": "ErCo(CN)6", "space_group": "P6_3/mmc", "property": "relaxed structure and formation energy", "method": {"name": "r²SCAN", "program": "our DFT code", "known_error": "On compounds of trivalent lanthanides with 4f in the core in our tests, it missed measured volumes by 1.5% and five formation enthalpies by 0.1 eV per atom on average. Its competing phases and elements may have used any of our builds. Put on one zero, their energies agreed within 0.13 meV per atom in nine of ten, but about one magnetic run in fifty ended in another state."}, "notes": ["A learned potential took the relaxation's first steps, and DFT finished it. No distortion of lower symmetry was looked for, except any that an order of spins or orbitals brings, so the crystal may be unstable against one.", "The hull is built from a list of measured and predicted phases of these elements, in the same method. Most of those were relaxed by a learned potential and then loosely by DFT, which in a few left the potential's cell as it was.", "Our list of phases has no other structure of this formula, so none was compared.", "Er is calculated as trivalent, with its 4f electrons held in the core, so their moment and levels are left out. Its PAW file is pslibrary's, regenerated with an added f projector that was set by agreement with VASP.", "Holding 4f in the core leaves false steps in formation energy from one lanthanide to the next. The energy above the hull mostly cancels these steps. A frozen 4f shell overstates the lanthanides' contraction. In our r²SCAN tests against measured cells, insulators' volumes were typically 2% too large with Pr or Nd and 1 to 2% too small with Dy to Tm, against 0.5% too large with Y, La or Lu.", "The gap in r²SCAN is usually too narrow, but the 4f levels that are left out, above all Pr's and Tb's, can really lie inside a wide gap, and make the real one narrower still.", "r²SCAN puts the magnetic metals Cr, Fe and Co too low in energy beside many of their compounds, so this crystal's energy above the hull may be too high."], "structure": {"cell": {"a": 7.368, "c": 12.926}, "sites": [["Er", "2c", "1/3", "2/3", 0.25], ["Co", "2a", 0, 0, 0], ["C", "12k", 0.119, 0.238, 0.0838], ["N", "12k", 0.1921, 0.3842, 0.1369]], "relaxed_in": "r²SCAN", "before_relaxation": {"source": "a measured one from the Crystallography Open Database", "space_group": "P6_3/mmc", "cell": {"a": 7.378, "c": 13.022}, "sites": [["Er", "2c", "1/3", "2/3", 0.25], ["Co", "2a", 0, 0, 0], ["C", "12k", 0.12, 0.24, 0.0845], ["N", "12k", 0.1922, 0.3844, 0.1368]]}}, "values": {"formation_energy_eV_per_atom": -0.144, "energy_above_hull_meV_per_atom": 234, "band_gap_eV": 4.77, "gap_is_direct": false, "least_direct_gap_eV": 4.87, "density_g_per_cm3": 2.09, "volume_Å3_per_atom": 21.7, "magnetic_order_without_4f_moments": "none", "dimensions_of_bonding": 3, "is_polar": false, "nearest_neighbours_Å": {"C–N": 1.16, "Co–C": 1.87, "Er–N": 2.32}, "neighbours": {"Er": "6 N at 2.32 Å [ErN₆ trigonal prism]", "Co": "6 C at 1.87 Å [CoC₆ octahedron]", "C": "1 N at 1.16 Å and 1 Co at 1.87 Å (N–C–Co 179°)", "N": "1 C at 1.16 Å and 1 Er at 2.32 Å"}, "lowest_mixture_of_other_formulas": [{"formula": "Er2(CN2)3", "space_group": "C2/m", "share_of_atoms": 0.393, "formation_energy_eV_per_atom": -0.954, "structure_is_by_analogy": true}, {"formula": "C", "share_of_atoms": 0.321}, {"formula": "N2", "space_group": "Pa-3", "share_of_atoms": 0.214, "formation_energy_eV_per_atom": -0.016, "structure_is_from": "the Materials Project"}, {"formula": "Co", "share_of_atoms": 0.071}], "energy_above_that_mixture_meV_per_atom": 234}, "measured": ["Measured at 300 K: a = 7.378 Å and c = 13.022 Å (Chemical Communications, 2006; COD 7100933). The relaxed volume is 1.0% smaller. In the measured cell, the relaxed fractional coordinates put every atom within 0.02 Å of its measured place."], "notes_on_the_results": {"notes": ["The formation energy is relative to hcp Er (taken without spin, though weak 5d moments would lower that metal by about 20 meV per atom in r²SCAN with 4f frozen), ferromagnetic fcc Co (lower in r²SCAN than its usual form), graphite and N₂ molecules.", "The relaxed crystal is itself among the listed phases, one from the Materials Project, and the Materials Project or the COD lists a sample in its space group.", "No moments survive from a start with parallel spins.", "The band gap is indirect, from M to Γ. The least direct gap lies at M."]}, "run_times": {"relaxation_and_ground_state": ["The learned potential PET-OMat, first guess at the structure, which DFT may not use (28 atoms): 7 s on 4 vCPUs (AMD EPYC).", "Our DFT code, r²SCAN single point, 2 runs (28 atoms, 32 k-points, spin-polarised): 23 to 31 s each on 4 vCPUs (Intel Xeon 6975P-C).", "Our DFT code, r²SCAN single point (28 atoms, 75 k-points): 7 s on 16 vCPUs (AMD EPYC).", "Our DFT code, r²SCAN relaxation (28 atoms, 32 k-points, 5 steps): 33 s on 4 vCPUs (Intel Xeon 6975P-C).", "Our DFT code, r²SCAN single point with band energies, 2 runs (28 atoms, 18 k-points): 12 s (bands at 12 k-points) and 75 s (bands at 22 k-points) on 4 vCPUs (Intel Xeon).", "Together these used 14 vCPU-minutes."]}}